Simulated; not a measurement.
{"formula": "Ag2BeSiTe4", "space_group": "I-4", "property": "infrared spectrum", "method": {"name": "r²SCAN+rVV10, from the harmonic vibrations at Γ and the Born charges, with the response to a field in r²SCAN", "program": "dft", "known_error": "In our tests of r²SCAN on 200 measured infrared and Raman lines of 41 crystals, half of the frequencies were within 1.6% and nine in ten within 7%, soft ones worst, but no intensity was compared with a measurement."}, "notes": ["By symmetry, the optical modes are 3A, seen in Raman spectra alone; and 6B + 6E, seen in both Raman and infrared spectra.", "The lines are at their harmonic, transverse frequencies. Stability away from Γ wasn't calculated. Only some are described one by one, mostly the strongest. Intensities are areas, averaged over directions and for a mole of the formula as it's written. A relative one has the largest as 100. Brackets give the direction of the field that is absorbed. Only the main shares of the kinetic energy are given. A line with no motion named may still stretch bonds.", "The values leave out spin–orbit coupling.", "The remaining notes are on the crystal's structure and ground state.", "r²SCAN+rVV10 puts Cu's and Ag's filled d levels too high, so such a compound's gap is typically 0.6 to 1.1 eV too narrow, and can close.", "With spin–orbit coupling a gap in r²SCAN+rVV10 is usually too narrow, so it needn't be nearer the real one than the gap without."], "structure": {"cell": {"a": 6.233, "c": 11.372}, "sites": [["Ag", "2a", 0, 0, 0], ["Ag", "2c", 0, 0.5, 0.25], ["Be", "2b", 0, 0, 0.5], ["Si", "2d", 0, 0.5, 0.75], ["Te", "8g", 0.2118, 0.2455, 0.6205]], "relaxed_in": "r²SCAN+rVV10", "starting_structure": "a calculated one from the Alexandria database"}, "values": {"infrared_active_lines": 12, "strongest_line_cm-1": 438, "its_intensity_km_per_mol": 671, "total_intensity_km_per_mol": 1727, "highest_polar_longitudinal_frequency_cm-1": 448, "lines": [{"frequency_cm-1": 30, "symmetry": "E (⊥ c)", "relative_intensity": 0, "raman_active": true, "kinetic_energy": "Ag 54%, Te 45%"}, {"frequency_cm-1": 85, "symmetry": "E (⊥ c)", "relative_intensity": 3, "raman_active": true, "kinetic_energy": "Te 61%, Ag 31%"}, {"frequency_cm-1": 126, "symmetry": "E (⊥ c)", "relative_intensity": 6, "raman_active": true, "kinetic_energy": "Te 56%, Ag 42%"}, {"frequency_cm-1": 136, "symmetry": "B (∥ c)", "relative_intensity": 4, "raman_active": true, "kinetic_energy": "Te 73%, Ag 25%"}, {"frequency_cm-1": 141, "symmetry": "E (⊥ c)", "relative_intensity": 3, "raman_active": true, "kinetic_energy": "Te 56%, Ag 44%"}, {"frequency_cm-1": 334, "symmetry": "B (∥ c)", "relative_intensity": 61, "raman_active": true, "kinetic_energy": "Si 79%", "motion": "stretches Si–Te"}, {"frequency_cm-1": 335, "symmetry": "E (⊥ c)", "relative_intensity": 59, "raman_active": true, "kinetic_energy": "Si 86%", "motion": "stretches Si–Te"}, {"frequency_cm-1": 416, "symmetry": "B (∥ c)", "relative_intensity": 22, "raman_active": true, "kinetic_energy": "Be 88%", "motion": "stretches Be–Te"}, {"frequency_cm-1": 438, "symmetry": "E (⊥ c)", "relative_intensity": 100, "raman_active": true, "kinetic_energy": "Be 94%", "motion": "stretches Be–Te"}], "all_absorbing_lines_cm-1": [30, 59, 66, 85, 126, 136, 141, 142, 334, 335, 416, 438], "their_relative_intensities": [0, 0, 0, 3, 6, 4, 3, 0, 61, 59, 22, 100]}, "ground_state": {"method": "r²SCAN+rVV10", "program": "dft", "energy_above_hull_meV_per_atom": 4, "magnetic_order": "none"}, "notes_on_the_results": {"notes": ["The Born charges, as means over directions and each element's atoms, are 1.05 for Ag, 1.60 for Be, 2.34 for Si and −1.51 for Te."]}, "run_times": {"this_property": ["r²SCAN+rVV10 finite-difference Γ-point phonons with their ground state (8 atoms, 5×5×5 k-mesh): 6.2 min on 16 vCPUs (AMD EPYC).", "r²SCAN DFPT permittivity and Born charges with their ground state (8 atoms, 5×5×5 k-mesh, 6×6×6 k-mesh for the field's response in a reduced basis): 2.2 min on 16 vCPUs (Intel Xeon).", "Together these used 2.3 vCPU-hours."]}}